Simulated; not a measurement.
{"formula": "Sr2PdCuP2", "space_group": "P-6m2", "property": "relaxed structure and formation energy", "method": {"name": "r²SCAN", "program": "dft", "known_error": "On compounds other than oxides and halides in our tests, it missed measured formation enthalpies by 0.06 eV per atom and volumes by 1.6% on average. Its competing phases and elements may have used any of our builds. Put on one zero, their energies agreed within 0.13 meV per atom in nine of ten, but about one magnetic run in fifty ended in another state."}, "notes": ["A learned potential took the relaxation's first steps, and DFT finished it. No distortion of lower symmetry was looked for, except any that an order of spins or orbitals brings, so the crystal may be unstable against one.", "The hull is built from a list of measured and predicted phases of these elements, in the same method. Most of those were relaxed by a learned potential and then loosely by DFT, which in a few left the potential's cell as it was.", "In our tests the cohesive energies of 22 transition metals missed by 0.4 eV per atom on average, and a compound carries its elements' errors in proportion.", "The states at the Fermi level are averaged over about 0.1 eV.", "A label such as P1 counts that element's sites, in the structure's order.", "Our list of phases has no other structure of this formula, so none was compared."], "values": {"formation_energy_eV_per_atom": -1.045, "energy_above_hull_meV_per_atom": 0, "cohesive_energy_eV_per_atom": 4.1, "band_gap_eV": 0.0, "states_at_fermi_level_per_eV_per_atom": 0.19, "unenhanced_sommerfeld_coefficient_mJ_per_K2_per_mol_of_atoms": 0.46, "density_g_per_cm3": 5.26, "volume_Å3_per_atom": 21.41, "magnetic_order": "none", "dimensions_of_bonding": 3, "is_polar": false, "nearest_neighbours_Å": {"Cu–P": 2.38, "Pd–P": 2.38, "Sr–Cu": 3.23}, "neighbours": {"Sr": "3 Cu at 3.23 Å, 6 P at 3.23 Å and 3 Pd at 3.23 Å [SrP₆ octahedron, angles 79 to 101°]", "Pd": "3 P at 2.38 Å and 6 Sr at 3.23 Å [PdP₃ trigonal plane]", "Cu": "3 P at 2.38 Å and 6 Sr at 3.23 Å [CuP₃ trigonal plane]", "P1": "3 Cu at 2.38 Å and 6 Sr at 3.23 Å [PCu₃Sr₆ tricapped trigonal prism]", "P2": "3 Pd at 2.38 Å and 6 Sr at 3.23 Å"}, "lowest_mixture_of_other_formulas": [{"formula": "SrCuP", "space_group": "P6_3/mmc", "share_of_atoms": 0.5, "formation_energy_eV_per_atom": -0.958, "structure_is_from": "the Materials Project"}, {"formula": "SrPdP", "space_group": "P6_3/mmc", "share_of_atoms": 0.5, "formation_energy_eV_per_atom": -1.117, "structure_is_by_analogy": true}], "energy_above_that_mixture_meV_per_atom": -7}, "structure": {"cell": {"a": 4.118, "c": 8.746}, "sites": [["Sr", "2g", 0, 0, 0.2503], ["Pd", "1c", "1/3", "2/3", 0], ["Cu", "1f", "2/3", "1/3", 0.5], ["P", "1d", "1/3", "2/3", 0.5], ["P", "1e", "2/3", "1/3", 0]], "relaxed_in": "r²SCAN", "before_relaxation": {"source": "a calculated one from the Open Quantum Materials Database", "space_group": "P-6m2", "cell": {"a": 4.136, "c": 8.775}, "sites": [["Sr", "2g", 0, 0, 0.2502], ["Pd", "1c", "1/3", "2/3", 0], ["Cu", "1f", "2/3", "1/3", 0.5], ["P", "1d", "1/3", "2/3", 0.5], ["P", "1e", "2/3", "1/3", 0]]}}, "notes_on_the_results": {"notes": ["Through its 6 P, Sr shares faces with 2 Sr, edges with 6 Sr, 3 Pd and 3 Cu, and corners with 12 Sr (Sr–P–Sr 137°), 3 Pd and 3 Cu. Through its 3 P, Pd shares edges with 6 Sr, and corners with 6 Sr and 6 Pd (Pd–P–Pd 120°). Through its 3 P, Cu shares edges with 6 Sr, and corners with 6 Sr and 6 Cu (Cu–P–Cu 120°).", "The formation energy is relative to fcc Sr (ferromagnetic in r²SCAN, unlike the real metal; the moments lower that metal by about 8 meV per Sr atom), fcc Pd (ferromagnetic in r²SCAN, unlike the real metal; the moments lower that metal by about 10 meV per Pd atom), fcc Cu and black P (measured enthalpies usually start from red P or else from white P, which lies higher).", "The relaxed crystal is itself among the listed phases, one from OQMD.", "No lower state came from starting with parallel spins."]}, "run_times": {"relaxation_and_ground_state": ["The learned potential PET-MAD, first guess at the structure, which DFT may not use (6 atoms): 14 s on 4 vCPUs (AMD EPYC).", "r²SCAN single point, 5 runs (6 atoms): from 10 s (324 k-points, light settings) to 14 s (864 k-points) on 4 vCPUs (AMD EPYC), summing to 61 s.", "r²SCAN relaxation (6 atoms, 405 k-points, 4 steps): 19 s on 4 vCPUs (AMD EPYC).", "r²SCAN relaxation (6 atoms, 864 k-points, 5 steps): 13 s on 16 vCPUs (AMD EPYC).", "r²SCAN single point with band energies (6 atoms, 500 k-points, bands at 158 k-points): 30 s on 4 vCPUs (AMD EPYC).", "Together these used 12 vCPU-minutes."]}}